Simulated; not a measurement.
{"formula": "MgRu2O6", "space_group": "P321", "property": "Mössbauer parameters", "of": {"nucleus": "99Ru"}, "method": {"name": "r²SCAN", "program": "dft", "known_error": "In our tests its isomer shifts missed 11 measured ones by 0.06 mm/s on average, of a range of 1.9."}, "notes": ["The parameters are for atoms at rest. Velocities are for the γ ray of 89.4 keV. The coupling is eQVzz, for the excited level's tabulated quadrupole moment Q of +231 mb (Stone, IAEA, INDC(NDS)-0833, 2021). A site's number counts its element's sites in the structure's order.", "The hyperfine field rests on the calculated magnetic order, leaves out its orbital and dipolar parts, which can be as large, and isn't given as a value. In our tests on two oxides, with parallel spins, it was 0.9 and 2.9 times the measured one.", "The isomer shift is against Ru metal, from the density at the nucleus by a straight line that is fitted to the measured shifts of 11 sites. Four of those are complex ions, which we calculated in salts of our own choice. We haven't compared this nucleus's calculated couplings with measured ones.", "The gradients are those of the magnetic state, whose order, uneven filling of the orbitals or slight distortion can give a site a gradient or an asymmetry that the structure's symmetry forbids.", "The gradient at Ru depends on how its open d shell is filled, which spin–orbit coupling, left out here, can change. In our tests on four salts of Fe with nearly degenerate d orbitals, the splittings were mostly 1.6 to 3 times too large.", "The remaining notes are on the crystal's structure and ground state.", "Without a U, r²SCAN can turn an insulating oxide or halide with moments into a metal.", "r²SCAN can give a metal moments that are too large, or that the real one lacks, and can choose the wrong order."], "caution": "The crystal's structure or ground state is in some doubt; see the notes after the results.", "structure": {"cell": {"a": 8.559, "c": 4.312}, "sites": [["Mg", "1a", 0, 0, 0], ["Mg", "2d", "1/3", "2/3", 0.4974], ["Ru", "3e", 0.3438, 0, 0], ["Ru", "3f", 0.6775, 0, 0.5], ["O", "6g", 0.1029, 0.5583, 0.2504], ["O", "6g", 0.1107, 0.2307, 0.2436], ["O", "6g", 0.2157, 0.4357, 0.7435]], "relaxed_in": "r²SCAN", "starting_structure": "a calculated one from the Alexandria database"}, "values": {"sites": {"Ru1": {"isomer_shift_mm_per_s": 0.01, "quadrupole_coupling_mm_per_s": -0.16, "Vzz_1e21_V_per_m2": -2.06, "asymmetry": 0.25, "Vzz_axis": "at right angles to c", "contact_hyperfine_field_T": null}, "Ru2": {"isomer_shift_mm_per_s": 0.02, "quadrupole_coupling_mm_per_s": -0.16, "Vzz_1e21_V_per_m2": -2.03, "asymmetry": 0.12, "Vzz_axis": "at 66° to its shortest bond (to O)", "contact_hyperfine_field_T": null}}, "mean_isomer_shift_mm_per_s": 0.01}, "ground_state": {"method": "r²SCAN", "program": "dft", "energy_above_hull_meV_per_atom": 52, "magnetic_order": "ferrimagnetic"}, "notes_on_the_results": {"notes": ["At Ru1 the calculation gives a contact hyperfine field of size 40.6 T.", "At Ru2 the calculation gives a contact hyperfine field of size 40.4 T.", "By Löwdin's projections, Ru1's d orbitals hold 5.99 electrons, and dxy + dx²−y² − (dxz + dyz)/2 − dz² is 0.00, with z along the axis of Vzz; Ru2's d orbitals hold 6.02 electrons, and dxy + dx²−y² − (dxz + dyz)/2 − dz² is 0.00, with z along the axis of Vzz. These counts move charge from anions to cations, so they compare only between sites with like neighbours, and to about 0.03 electron. A positive imbalance makes Vzz more positive, but uneven p orbitals, which aren't counted, often outweigh it.", "The remaining notes are on the crystal's structure and ground state.", "The crystal lies 52 meV per atom above another structure of this formula, one from OQMD in space group P4_2/mnm.", "Its opposed Ru moments are equal, as in an antiferromagnet, and it counts as ferrimagnetic only because no symmetry relates their sites.", "The ground state leaves out spin–orbit coupling, which is strong on Ru, and can change or remove the moments, and with them the order and any gap."]}, "run_times": {"this_property": ["r²SCAN single point with electric field gradients, 2 runs (27 atoms, spin-polarised): 54 s (250 k-points) and 97 s (360 k-points) on 16 vCPUs (AMD EPYC).", "r²SCAN single point (27 atoms, 360 k-points, spin-polarised): 83 s on 16 vCPUs (AMD EPYC).", "Together these used 62 vCPU-minutes."]}}